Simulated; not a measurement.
{"formula": "RhPt3Sn4", "space_group": "P2/m", "property": "relaxed structure and formation energy", "method": {"name": "r²SCAN", "program": "our DFT code", "known_error": "On alloys and other crystals with few anions or none in our tests, it missed measured formation enthalpies by 0.05 eV per atom and volumes by 1.5% on average. Its competing phases and elements may have used any of our builds. Put on one zero, their energies agreed within 0.13 meV per atom in nine of ten, but about one magnetic run in fifty ended in another state."}, "notes": ["A learned potential took the relaxation's first steps, and DFT finished it. No distortion of lower symmetry was looked for, except any that an order of spins or orbitals brings, so the crystal may be unstable against one.", "The values with spin–orbit coupling rest on a further run, with no atom moved. All the others leave it out. In our tests on six compounds, our DFT code and VASP differed by 0.01 eV per atom on average in the coupling's effect on the formation energy.", "The hull is built from a list of measured and predicted phases of these elements, in the same method. Most of those were relaxed by a learned potential and then loosely by DFT, which in a few left the potential's cell as it was.", "In our tests the cohesive energies of 22 transition metals missed by 0.4 eV per atom on average, and a compound carries its elements' errors in proportion.", "The states at the Fermi level are averaged over about 0.1 eV.", "A label such as Pt1 counts that element's sites, in the structure's order.", "The formation energy is relative to fcc Rh, fcc Pt and grey Sn.", "Our list of phases has no other structure of this formula, so none was compared.", "r²SCAN puts grey tin, the reference for Sn, about 0.1 eV per atom too far below white tin, the metal (against the real difference in Mehl et al., arXiv:2010.07168). So a metal's formation energy can be about 0.1 eV too high for each Sn atom, as our fit to measured intermetallics also finds, with a wide scatter. That changes its energy above the hull only where elemental Sn is a competing phase."], "structure": {"cell": {"a": 5.521, "b": 4.09, "c": 7.078, "beta": 90.06}, "sites": [["Rh", "1a", 0, 0, 0], ["Pt", "1d", 0.5, 0, 0], ["Pt", "1f", 0, 0.5, 0.5], ["Pt", "1h", 0.5, 0.5, 0.5], ["Sn", "2m", 0.2482, 0, 0.3287], ["Sn", "2n", 0.2435, 0.5, 0.8392]], "relaxed_in": "r²SCAN", "before_relaxation": {"source": "a guess, made by putting other elements into another crystal's structure, and relaxing or resizing it with learned potentials", "space_group": "P2/m", "cell": {"a": 5.509, "b": 4.083, "c": 7.082, "beta": 90.05}, "sites": [["Rh", "1a", 0, 0, 0], ["Pt", "1d", 0.5, 0, 0], ["Pt", "1f", 0, 0.5, 0.5], ["Pt", "1h", 0.5, 0.5, 0.5], ["Sn", "2m", 0.2482, 0, 0.3282], ["Sn", "2n", 0.2446, 0.5, 0.8382]]}}, "values": {"formation_energy_eV_per_atom": -0.585, "energy_above_hull_meV_per_atom": 0, "cohesive_energy_eV_per_atom": 5.03, "band_gap_eV": 0.0, "states_at_fermi_level_per_eV_per_atom": 0.39, "unenhanced_sommerfeld_coefficient_mJ_per_K2_per_mol_of_atoms": 0.92, "density_g_per_cm3": 12.08, "volume_Å3_per_atom": 19.98, "magnetic_order": "none", "formation_energy_with_spin_orbit_eV_per_atom": -0.558, "band_gap_with_spin_orbit_eV": 0.0, "states_at_fermi_level_with_spin_orbit_per_eV_per_atom": 0.4, "dimensions_of_bonding": 3, "is_polar": false, "nearest_neighbours_Å": {"Rh–Sn": 2.7, "Pt–Sn": 2.71}, "neighbours": {"Rh": "6 Sn at 2.70 Å and 2 Pt at 2.76 Å", "Pt1": "6 Sn (2 at 2.71 and 4 at 2.73 Å) and 2 Rh at 2.76 Å", "Pt2": "6 Sn (4 at 2.74 and 2 at 2.75 Å) and 2 Pt at 2.76 Å", "Pt3": "6 Sn (4 at 2.75 and 2 at 2.79 Å) and 2 Pt at 2.76 Å", "Sn1": "1 Rh at 2.70 Å and 5 Pt (1 at 2.71, 2 at 2.74 and 2 at 2.75 Å)", "Sn2": "2 Rh at 2.70 Å and 4 Pt (2 at 2.73, 1 at 2.75 and 1 at 2.79 Å)"}, "shortest_distances_of_other_pairs_Å": {"Sn–Sn": 3.52}, "lowest_mixture_of_other_formulas": [{"formula": "PtSn", "space_group": "P6_3/mmc", "share_of_atoms": 0.5, "formation_energy_eV_per_atom": -0.607, "structure_is_from": "the Materials Project"}, {"formula": "RhPtSn2", "space_group": "P-3m1", "share_of_atoms": 0.5, "formation_energy_eV_per_atom": -0.565, "structure_is_by_analogy": true}], "energy_above_that_mixture_meV_per_atom": 0}, "notes_on_the_results": {"notes": ["The relaxed crystal is itself among the listed phases, one built by analogy with a form of RhPt₃Ge₄.", "No lower state came from starting with parallel or opposed spins."]}, "run_times": {"relaxation_and_ground_state": ["The learned potential PET-MAD, first guess at the structure, which DFT may not use (8 atoms): 15 s on 4 vCPUs (AMD EPYC).", "Our DFT code, r²SCAN single point, 8 runs (8 atoms): from 10 s (60 k-points, spin-polarised) to 18 s (200 k-points, spin-polarised, light settings) on 4 vCPUs (AMD EPYC), summing to 1.7 min.", "Our DFT code, r²SCAN single point, 6 runs: from 12 s (8 atoms, 540 k-points) to 16 s (16 atoms, 100 k-points, spin-polarised, light settings) on 16 vCPUs (AMD EPYC), summing to 84 s.", "Our DFT code, r²SCAN relaxation, 2 runs (8 atoms, 5 steps): 14 s (240 k-points) and 19 s (540 k-points) on 16 vCPUs (AMD EPYC).", "Our DFT code, r²SCAN single point with band energies (8 atoms, 280 k-points, bands at 388 k-points): 14 s on 16 vCPUs (AMD EPYC).", "Our DFT code, r²SCAN single point with density of states (8 atoms, 120 k-points, 960-point k-mesh for the density of states): 11 s on 16 vCPUs (AMD EPYC).", "Our DFT code, r²SCAN+SOC single point with density of states (8 atoms, 120 k-points, 960-point k-mesh for the density of states): 35 s on 16 vCPUs (AMD EPYC).", "Together these used 55 vCPU-minutes."]}}